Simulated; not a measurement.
{"material": "amorphous Ti₀.₈Hf₀.₂O₂ on monolayer WS₂", "family": "amorphous insulators on monolayer channels", "design": {"channel": "WS2", "host": "Ti", "guest": "Hf", "share": 0.2, "nitrogen": 0}, "what": "one periodic stack of amorphous Ti₀.₈Hf₀.₂O₂ and monolayer WS₂, with two interfaces", "formula": "Hf8Ti32W12H8O84S24", "method": "A stack is periodic, with one perfect trigonal prismatic sheet of 12 formula units between the two faces of a film of the insulator. The film was melted and quenched alone by the learned potential PET-MAD, with every mass set to 25 u, and four hydrogens on each face, which extra anions balance (two H₂O in an oxide). Restraints kept it within 21 Å, the anions apart, and each hydrogen on an anion near its face. That potential, with D3's dispersion, laid the sheet on the film and set the stack's height. Then r²SCAN+rVV10 relaxed its atoms for up to about eight steps at Γ, and r²SCAN at one other k-point lined up the sheet and the film's middle by the potentials at their atoms. The insulator's edges are medians over 6 cells of the glass alone, which PET-MAD quenched and r²SCAN relaxed. They are from PBE0 with 1/ε∞ of exact exchange, in one snapshot of PET-MAD's zero-point and 300 K vibrations. The sheet is cut from the 2H crystal, as r²SCAN+rVV10 relaxes that. Its edges are the free sheet's in HSE06, each moved as spin–orbit coupling moves r²SCAN's. The code is our DFT code, but for the crystal, the spin–orbit shifts and the glass's ε∞, which are VASP's.", "check_against_measurements": {"summary": "This method failed its check, against 20 barriers for holes by photoemission on MoS₂ and WS₂ of one or more layers. A change of insulator was 1.31 eV off (root mean square), where 0.5 was allowed and predicting no change gives 1.28. The values were 1.0 eV off, and the worst, one each of TiO₂ and ZnO, 2.5 eV. Three changes of channel on silica were 0.95 eV off, against 0.57. Six conduction edges by internal photoemission were from 0.4 eV too low to 1.4 eV too high. These figures are from before hydrogen was tethered to the anions in the melt. The channel's gap, which the barrier for electrons subtracts, is unchecked, as are the density, the permittivity and the bonds.", "properties": {}}, "caveats": ["The barriers rest on the dipoles of the film's faces, which the potential and the assumed amount of hydrogen set, and the standard errors leave that out. The potential feels no long-range field, and nothing keeps a film unpolarised. So a stack's barriers are for the film's middle, between faces whose own can differ by 2 eV. An insulator that is grown on a sheet may meet it quite differently, and its screening of the sheet's gap isn't included.", "A stack has a gap if r²SCAN gives it over 0.3 eV at its one k-point. The others are averaged in, and the mean is unsound if they are the majority.", "By our own rule, a cell is partly crystallised if its cations' strongest Bragg peak is over half a perfect crystal's. Glassy ones have 0.15 to 0.4 of it, and some lie between.", "The hybrid's gaps of these glasses can miss those of real films by about 2 eV either way. Silica's is 9.9 eV against a measured 8.9 (Afanas'ev and Stesmans, 2000).", "The quick quench leaves defects in some films, such as molecules of water, or silicon with under four anions."], "this_stack": {"electron_barrier_ev": 0.646, "hole_barrier_ev": 2.071, "r2scan_gap_at_one_k_point_ev": 2.133}, "mean_of_all_stacks": {"electron_barrier_ev": 0.194, "hole_barrier_ev": 2.522, "percent_with_a_gap": 100.0}, "partly_crystallised": false, "strongest_bragg_peak_of_the_cations": 0.269, "closest_pair_across_without_hydrogen": {"atoms": "S–O", "angstrom": 2.99}, "hydrogens_on_no_anion": 0, "quench_ps": 14.1, "structure_from_learned_potential": {"lattice_angstrom": [[10.97, 0.0, 0.0], [-5.485, 9.5, 0.0], [0.0, 0.0, 26.028]], "sites_fractional": [["W", 0.1661, 0.6696, 0.0531], ["S", 0.8327, 0.3366, 0.9923], ["S", 0.8317, 0.3355, 0.1123], ["W", 0.3314, 0.0028, 0.0527], ["S", 0.999, 0.6688, 0.9935], ["S", 0.9981, 0.6699, 0.1125], ["W", 0.1652, 0.1694, 0.0525], ["S", 0.8314, 0.8356, 0.9925], ["S", 0.8328, 0.8368, 0.1124], ["W", 0.3314, 0.5022, 0.053], ["S", 0.9985, 0.169, 0.9923], ["S", 0.9978, 0.1687, 0.1124], ["W", 0.4977, 0.8362, 0.0526], ["S", 0.1664, 0.5037, 0.9928], ["S", 0.165, 0.5026, 0.1129], ["W", 0.4985, 0.336, 0.0525], ["S", 0.1647, 0.0024, 0.9924], ["S", 0.1645, 0.0028, 0.1127], ["W", 0.6663, 0.6696, 0.0531], ["S", 0.332, 0.3366, 0.9926], ["S", 0.332, 0.3359, 0.1127], ["W", 0.8321, 0.0026, 0.0523], ["S", 0.4993, 0.6687, 0.9938], ["S", 0.4994, 0.6708, 0.1128], ["W", 0.6652, 0.1703, 0.0519], ["S", 0.3313, 0.8361, 0.993], ["S", 0.3325, 0.837, 0.1129], ["W", 0.8313, 0.5017, 0.0527], ["S", 0.4977, 0.1691, 0.9922], ["S", 0.4991, 0.1698, 0.1123], ["W", 0.9986, 0.8366, 0.0525], ["S", 0.6656, 0.5035, 0.9928], ["S", 0.6653, 0.5028, 0.1127], ["W", 0.9989, 0.3361, 0.0525], ["S", 0.6646, 0.0016, 0.9923], ["S", 0.665, 0.0044, 0.1112], ["Ti", 0.0554, 0.288, 0.7654], ["O", 0.254, 0.6181, 0.7112], ["O", 0.8355, 0.6154, 0.7912], ["O", 0.1884, 0.9836, 0.7278], ["O", 0.453, 0.1713, 0.7375], ["Ti", 0.3702, 0.0308, 0.3441], ["O", 0.8021, 0.8236, 0.7262], ["O", 0.451, 0.1599, 0.5403], ["O", 0.6093, 0.7042, 0.3712], ["O", 0.9692, 0.7827, 0.8872], ["Ti", 0.0561, 0.6535, 0.5068], ["Ti", 0.3292, 0.187, 0.4262], ["O", 0.5252, 0.5648, 0.6165], ["Ti", 0.6019, 0.1491, 0.4992], ["O", 0.3092, 0.1313, 0.8184], ["Ti", 0.3026, 0.6795, 0.5875], ["O", 0.6214, 0.5014, 0.5291], ["O", 0.891, 0.5319, 0.6597], ["Ti", 0.5452, 0.4896, 0.464], ["Ti", 0.9986, 0.2156, 0.6319], ["O", 0.5016, 0.4321, 0.7985], ["O", 0.2839, 0.0315, 0.6196], ["Ti", 0.3219, 0.9884, 0.7792], ["O", 0.7838, 0.6987, 0.6003], ["O", 0.2073, 0.3622, 0.3395], ["Hf", 0.0154, 0.175, 0.3532], ["O", 0.5821, 0.8943, 0.4128], ["O", 0.6856, 0.5388, 0.7126], ["O", 0.8662, 0.7898, 0.3961], ["O", 0.6239, 0.9193, 0.7628], ["O", 0.655, 0.5194, 0.412], ["Ti", 0.6379, 0.6053, 0.7774], ["O", 0.1376, 0.6831, 0.6288], ["O", 0.7273, 0.8767, 0.5544], ["O", 0.3813, 0.8678, 0.3446], ["O", 0.9508, 0.0753, 0.2863], ["O", 0.1751, 0.234, 0.6216], ["O", 0.8546, 0.2301, 0.3587], ["Ti", 0.8983, 0.0523, 0.5366], ["Ti", 0.5624, 0.3317, 0.5693], ["O", 0.7498, 0.3186, 0.7307], ["O", 0.2487, 0.5121, 0.6212], ["Ti", 0.1919, 0.6264, 0.7776], ["O", 0.8193, 0.0924, 0.6027], ["O", 0.704, 0.4813, 0.3242], ["Ti", 0.6244, 0.6848, 0.5521], ["Hf", 0.2332, 0.1225, 0.5655], ["Ti", 0.7883, 0.9325, 0.7887], ["O", 0.6196, 0.8304, 0.6587], ["O", 0.8148, 0.1854, 0.4962], ["Hf", 0.6374, 0.3318, 0.3794], ["Ti", 0.7329, 0.8453, 0.4236], ["Ti", 0.7393, 0.651, 0.3485], ["O", 0.0258, 0.5721, 0.7365], ["O", 0.2259, 0.6804, 0.5266], ["O", 0.1605, 0.7885, 0.8033], ["O", 0.8354, 0.4291, 0.4106], ["O", 0.7098, 0.2972, 0.5446], ["Hf", 0.0518, 0.9253, 0.4404], ["O", 0.6056, 0.6823, 0.478], ["Ti", 0.9094, 0.3455, 0.5458], ["Ti", 0.986, 0.7752, 0.8192], ["O", 0.1133, 0.4525, 0.8041], ["Ti", 0.8327, 0.5054, 0.7271], ["O", 0.397, 0.626, 0.2965], ["Ti", 0.0642, 0.5135, 0.6689], ["Ti", 0.7785, 0.9199, 0.2769], ["O", 0.7209, 0.9805, 0.855], ["O", 0.0208, 0.2515, 0.5519], ["O", 0.554, 0.9915, 0.53], ["O", 0.0176, 0.0178, 0.5676], ["Ti", 0.4627, 0.7666, 0.3622], ["O", 0.5305, 0.6412, 0.7292], ["O", 0.6339, 0.9264, 0.3123], ["O", 0.917, 0.5377, 0.5586], ["Hf", 0.6797, 0.6858, 0.6676], ["O", 0.3658, 0.9013, 0.7258], ["O", 0.7236, 0.901, 0.2104], ["Ti", 0.6815, 0.0643, 0.366], ["Hf", 0.6066, 0.9468, 0.6], ["O", 0.3945, 0.8348, 0.6339], ["O", 0.9655, 0.3733, 0.6175], ["O", 0.0462, 0.3362, 0.6974], ["O", 0.2841, 0.0014, 0.4095], ["O", 0.9776, 0.9228, 0.792], ["Hf", 0.4664, 0.7847, 0.7132], ["Ti", 0.3435, 0.4083, 0.6318], ["O", 0.5753, 0.1422, 0.3352], ["O", 0.4525, 0.7887, 0.8946], ["O", 0.8282, 0.0066, 0.3845], ["O", 0.5154, 0.2794, 0.4533], ["O", 0.201, 0.0878, 0.487], ["O", 0.3837, 0.7232, 0.7934], ["O", 0.6625, 0.167, 0.4262], ["O", 0.0124, 0.8186, 0.664], ["Ti", 0.0002, 0.9413, 0.7123], ["Ti", 0.5184, 0.8741, 0.8335], ["Ti", 0.3733, 0.2886, 0.7583], ["O", 0.9039, 0.1282, 0.7866], ["Hf", 0.2311, 0.8809, 0.6658], ["Ti", 0.8804, 0.3075, 0.4336], ["O", 0.78, 0.7595, 0.29], ["O", 0.6824, 0.7497, 0.8211], ["O", 0.3186, 0.6225, 0.3975], ["O", 0.0572, 0.3134, 0.4212], ["Ti", 0.2387, 0.4349, 0.4026], ["O", 0.0557, 0.7483, 0.4512], ["O", 0.3521, 0.3857, 0.4411], ["O", 0.2516, 0.0017, 0.292], ["O", 0.3793, 0.363, 0.6947], ["O", 0.4759, 0.7231, 0.5636], ["O", 0.3829, 0.3303, 0.572], ["O", 0.0585, 0.7952, 0.5522], ["O", 0.1968, 0.2566, 0.7712], ["O", 0.6036, 0.0801, 0.6564], ["O", 0.1188, 0.0964, 0.3916], ["O", 0.4497, 0.9903, 0.8273], ["O", 0.9817, 0.0738, 0.6835], ["Ti", 0.9466, 0.6832, 0.6025], ["O", 0.9931, 0.4502, 0.4875], ["O", 0.5885, 0.3238, 0.6371], ["Ti", 0.5954, 0.2152, 0.6884], ["O", 0.4135, 0.2314, 0.3623], ["O", 0.8894, 0.9437, 0.4739], ["H", 0.4658, 0.6324, 0.2721], ["H", 0.3328, 0.526, 0.3045], ["H", 0.6982, 0.9632, 0.1934], ["H", 0.2041, 0.0542, 0.2861], ["H", 0.9802, 0.7295, 0.9147], ["H", 0.764, 0.0818, 0.854], ["H", 0.4799, 0.7267, 0.9106], ["H", 0.3728, 0.1603, 0.8473]]}, "structure_after_r2scan": {"lattice_angstrom": [[10.97, 0.0, 0.0], [-5.485, 9.5, 0.0], [0.0, 0.0, 26.028]], "sites_fractional": [["W", 0.1498, 0.6468, 0.0523], ["S", 0.8161, 0.3139, 0.9912], ["S", 0.815, 0.3126, 0.112], ["W", 0.3153, 0.9798, 0.0519], ["S", 0.9827, 0.6458, 0.9925], ["S", 0.982, 0.6467, 0.1122], ["W", 0.1487, 0.1465, 0.0519], ["S", 0.8151, 0.813, 0.9914], ["S", 0.8165, 0.8139, 0.1122], ["W", 0.3151, 0.4792, 0.0523], ["S", 0.9822, 0.1465, 0.9914], ["S", 0.9816, 0.1462, 0.1121], ["W", 0.4813, 0.8131, 0.0516], ["S", 0.1495, 0.4802, 0.9918], ["S", 0.1484, 0.4793, 0.1125], ["W", 0.482, 0.3134, 0.0519], ["S", 0.1489, 0.9802, 0.9915], ["S", 0.1487, 0.9799, 0.1122], ["W", 0.65, 0.6468, 0.0523], ["S", 0.3152, 0.3133, 0.9917], ["S", 0.3153, 0.3126, 0.1124], ["W", 0.8156, 0.9797, 0.0516], ["S", 0.4826, 0.6453, 0.9926], ["S", 0.4825, 0.6471, 0.1124], ["W", 0.6487, 0.1476, 0.0511], ["S", 0.3148, 0.8132, 0.9916], ["S", 0.3159, 0.8137, 0.1124], ["W", 0.8149, 0.4792, 0.052], ["S", 0.4811, 0.1467, 0.9912], ["S", 0.4824, 0.1468, 0.1119], ["W", 0.982, 0.8137, 0.0518], ["S", 0.649, 0.4802, 0.9916], ["S", 0.6488, 0.4795, 0.1124], ["W", 0.9821, 0.3132, 0.0518], ["S", 0.6484, 0.9797, 0.9912], ["S", 0.6481, 0.9815, 0.1106], ["Ti", 0.0585, 0.2893, 0.7644], ["O", 0.2582, 0.623, 0.7112], ["O", 0.8386, 0.6208, 0.7909], ["O", 0.1929, 0.9887, 0.7293], ["O", 0.4561, 0.1745, 0.7371], ["Ti", 0.3777, 0.0432, 0.3438], ["O", 0.8084, 0.832, 0.7266], ["O", 0.4557, 0.1659, 0.5407], ["O", 0.6157, 0.7147, 0.3702], ["O", 0.967, 0.7781, 0.8876], ["Ti", 0.0632, 0.6627, 0.5078], ["Ti", 0.3324, 0.1944, 0.427], ["O", 0.5323, 0.5699, 0.6173], ["Ti", 0.6039, 0.1536, 0.4999], ["O", 0.3154, 0.1353, 0.819], ["Ti", 0.308, 0.6865, 0.5882], ["O", 0.6262, 0.5091, 0.5296], ["O", 0.8956, 0.5391, 0.6601], ["Ti", 0.5489, 0.4963, 0.4642], ["Ti", 0.0049, 0.2227, 0.6318], ["O", 0.5012, 0.4337, 0.7978], ["O", 0.289, 0.0407, 0.6213], ["Ti", 0.3248, 0.9883, 0.7812], ["O", 0.7906, 0.7079, 0.6002], ["O", 0.2106, 0.3714, 0.34], ["Hf", 0.0184, 0.1844, 0.3537], ["O", 0.5884, 0.9006, 0.4135], ["O", 0.6895, 0.545, 0.7128], ["O", 0.8728, 0.7985, 0.3959], ["O", 0.6269, 0.9221, 0.7637], ["O", 0.6558, 0.5281, 0.4112], ["Ti", 0.6388, 0.6077, 0.7778], ["O", 0.1425, 0.6895, 0.6294], ["O", 0.7326, 0.8853, 0.5549], ["O", 0.3939, 0.8831, 0.3464], ["O", 0.9527, 0.0852, 0.2871], ["O", 0.1811, 0.2414, 0.621], ["O", 0.8573, 0.2384, 0.3595], ["Ti", 0.9031, 0.0592, 0.5366], ["Ti", 0.5676, 0.3392, 0.5696], ["O", 0.7538, 0.3249, 0.7314], ["O", 0.2557, 0.5197, 0.6219], ["Ti", 0.1965, 0.6288, 0.7775], ["O", 0.8241, 0.1023, 0.6029], ["O", 0.7134, 0.4909, 0.3247], ["Ti", 0.631, 0.6928, 0.5525], ["Hf", 0.2377, 0.1279, 0.5659], ["Ti", 0.7936, 0.9369, 0.7898], ["O", 0.6243, 0.8357, 0.6588], ["O", 0.8188, 0.192, 0.4962], ["Hf", 0.6414, 0.341, 0.3793], ["Ti", 0.7383, 0.8535, 0.4241], ["Ti", 0.7461, 0.6603, 0.3483], ["O", 0.0298, 0.5767, 0.737], ["O", 0.2325, 0.6868, 0.5268], ["O", 0.1632, 0.7929, 0.8036], ["O", 0.8353, 0.435, 0.4131], ["O", 0.7139, 0.3046, 0.5444], ["Hf", 0.057, 0.933, 0.4397], ["O", 0.6136, 0.6907, 0.4781], ["Ti", 0.9137, 0.3527, 0.546], ["Ti", 0.9888, 0.7789, 0.8197], ["O", 0.1201, 0.4537, 0.803], ["Ti", 0.8368, 0.5119, 0.7275], ["O", 0.3967, 0.6373, 0.2963], ["Ti", 0.0694, 0.5204, 0.6692], ["Ti", 0.7844, 0.9272, 0.2765], ["O", 0.7277, 0.9847, 0.856], ["O", 0.0253, 0.2582, 0.5515], ["O", 0.5583, 0.9972, 0.5312], ["O", 0.0217, 0.0245, 0.5682], ["Ti", 0.4688, 0.7746, 0.3622], ["O", 0.5352, 0.6463, 0.729], ["O", 0.642, 0.935, 0.3131], ["O", 0.9222, 0.5465, 0.5587], ["Hf", 0.6873, 0.6937, 0.668], ["O", 0.3689, 0.9049, 0.7267], ["O", 0.7235, 0.9025, 0.2109], ["Ti", 0.6837, 0.071, 0.3665], ["Hf", 0.6124, 0.9542, 0.6011], ["O", 0.3992, 0.8421, 0.6341], ["O", 0.9721, 0.3823, 0.6172], ["O", 0.0505, 0.342, 0.6969], ["O", 0.2864, 0.0094, 0.4086], ["O", 0.98, 0.9274, 0.7937], ["Hf", 0.4714, 0.7898, 0.7136], ["Ti", 0.3504, 0.415, 0.6319], ["O", 0.5833, 0.1548, 0.335], ["O", 0.4601, 0.7829, 0.8938], ["O", 0.8346, 0.0182, 0.3869], ["O", 0.5185, 0.2889, 0.4541], ["O", 0.2066, 0.095, 0.4871], ["O", 0.3872, 0.7266, 0.7934], ["O", 0.6625, 0.1717, 0.4268], ["O", 0.0175, 0.8256, 0.665], ["Ti", 0.0069, 0.9491, 0.7131], ["Ti", 0.5245, 0.8765, 0.8338], ["Ti", 0.3751, 0.2886, 0.7579], ["O", 0.9038, 0.1324, 0.7855], ["Hf", 0.2368, 0.8884, 0.6667], ["Ti", 0.8827, 0.3137, 0.4342], ["O", 0.7921, 0.7705, 0.2907], ["O", 0.681, 0.7523, 0.8211], ["O", 0.3255, 0.6317, 0.3981], ["O", 0.0613, 0.3227, 0.4217], ["Ti", 0.2426, 0.4437, 0.403], ["O", 0.0607, 0.7561, 0.4522], ["O", 0.3563, 0.3936, 0.4408], ["O", 0.2632, 0.0122, 0.29], ["O", 0.3837, 0.3667, 0.6948], ["O", 0.4817, 0.7278, 0.5647], ["O", 0.3875, 0.3359, 0.5716], ["O", 0.0694, 0.8052, 0.5537], ["O", 0.1937, 0.2485, 0.7692], ["O", 0.6079, 0.0846, 0.6581], ["O", 0.123, 0.1064, 0.392], ["O", 0.4545, 0.9924, 0.8282], ["O", 0.9882, 0.0811, 0.6828], ["Ti", 0.9529, 0.6905, 0.603], ["O", 0.9978, 0.4572, 0.4882], ["O", 0.5931, 0.3302, 0.6374], ["Ti", 0.5998, 0.2215, 0.689], ["O", 0.4192, 0.24, 0.3626], ["O", 0.8956, 0.9499, 0.4742], ["H", 0.454, 0.6475, 0.2668], ["H", 0.3323, 0.5366, 0.3029], ["H", 0.6948, 0.9613, 0.1931], ["H", 0.2165, 0.0637, 0.2809], ["H", 0.9783, 0.724, 0.9147], ["H", 0.7698, 0.0859, 0.8563], ["H", 0.4815, 0.7127, 0.9061], ["H", 0.3786, 0.1695, 0.848]]}, "definitions": "The barrier for holes is the channel's valence edge less the insulator's, and that for electrons is the insulator's conduction edge less the channel's. By our own rule, the glass's valence edge passes over one filled level for every 20 anions, which in oxides usually puts it 0.2 to 0.7 eV under the highest, and with nitrogen can put it further. Its conduction edge passes over up to as many empty levels that are spread over fewer than ten atoms.", "run_times": ["r²SCAN and HSE06 on the channel in our DFT code, 2 runs (3 to 12 atoms): 22 to 28 s each on 16 vCPUs (AMD EPYC, Intel Xeon).", "melt, quench and vibrations of the glass with PET-MAD, 6 runs (105 atoms): 1,801 to 2,863 s each on 4 vCPUs (AMD EPYC).", "r²SCAN relaxation of the glass in our DFT code, 6 runs (105 atoms): 238 to 705 s each on 16 vCPUs (AMD EPYC, Intel Xeon).", "levels of the glass in our DFT code, once with HSE06 and twice with dielectric-dependent PBE0, 6 runs (105 atoms): 349 to 1,155 s each on 16 vCPUs (AMD EPYC, Intel Xeon).", "melt and quench of the film with PET-MAD, 16 runs (132 atoms): 1,575 to 3,360 s each on 4 vCPUs (AMD EPYC).", "relaxation of the sheet on the film with PET-MAD and D3, 16 runs (168 atoms): 406 to 713 s each on 4 vCPUs (AMD EPYC).", "r²SCAN+rVV10 relaxation of the stack in our DFT code, 16 runs (168 atoms): 66 to 275 s each on 16 vCPUs (AMD EPYC, Intel Xeon)."]}